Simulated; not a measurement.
{"material": "amorphous SiO₂/largely crystalline HfO₂ with an oxide layer of 75% Ge and 25% Th", "family": "dipole layers between amorphous silica and largely crystalline hafnia", "design": {"dopant": "Ge", "codopant": "Th", "share": 25}, "added_cations_1e14_per_cm2": {"Ge": 5.44, "Th": 1.81}, "method": "Learned potentials made this structure. NEP89 quenched the two films, and PET-MAD relaxed them, and then, with every mass set to 25 u, melted the middle of the stack at 5000 K, held it at 3200 K for 4.5 ps, cooled it to 1400 K in 9 ps and then to 100 K, and relaxed it. r²SCAN at 500 eV (PAW, Γ point, dipole correction) then relaxed it for up to 12 steps, towards 0.12 eV/Å. Atoms tagged 0 stayed where the potentials put them, and those tagged 2 moved as one body. The undoped stacks' and crystalline oxides' values were calculated beforehand in the DFT code, with the same PAW files. A threshold shift is the vacuum step of a blank, which is the same stack with a layer of HfO₂, less this stack's.", "check_against_measurements": "This method missed its check: for six elements, differences between mean shifts were 0.32 V off, where 0.25 was allowed and predicting no change gives 0.44. That supports a large change's direction, and not its size. The other quantities are unchecked. No measured shift was compared for Ge. No measured shift was compared for Th.", "limits": "There is no silicon channel, gate metal or fixed charge, and the layer was put at the interface by hand. The potentials have no explicit long-range electrostatics. PET-MAD's energies favour large dipoles more than r²SCAN's do, so it probably exaggerates differences between layers. The slab's free faces can set its gap. The melt's height is fixed by an assumed volume for each oxide, which the added thickness mostly repeats.", "note": "This is one small glass. Its step scatters from glass to glass by 0.6 to 1.2 V, depending on the layer, so only the mean of many is a prediction. A state's shares are as the DFT code divides it among the atoms, and another division would give other shares.", "zero_of_the_shifts": "The blank only adds HfO₂ to HfO₂, which should shift nothing, yet its vacuum step lies 0.26 ± 0.05 V from that of the stack with no layer, for an unknown cause. So the zero of these shifts is unsure by about that much, and those from the blank were mostly more negative than the measured ones. This layer's mean shift is negative from the blank and positive from the stack with no layer, so the calculation doesn't show which way it moves a threshold.", "threshold_shift_of_all_cells_V": {"mean": -0.106, "standard_error": 0.07, "cells": 124, "mean_from_the_stack_with_no_layer": 0.166}, "r2SCAN": {"vacuum_step_hafnia_less_silica_eV": -1.832, "slab_gap_eV": 4.046, "highest_filled_state_shares": {"Si": 0.03, "O": 0.93, "Hf": 0.0, "Ge": 0.01, "Th": 0.03}, "lowest_empty_state_shares": {"Si": 0.0, "O": 0.39, "Hf": 0.6, "Ge": 0.0, "Th": 0.0}, "threshold_shift_V": -0.26, "largest_force_left_eV_per_angstrom": 0.081, "dopants": {"Ge": {"effective_coordination_number": 3.98, "oxygen_bond_angstrom": 1.755, "share_of_its_oxygens_on_Si": 0.24, "share_of_its_oxygens_on_Hf": 0.52}, "Th": {"effective_coordination_number": 4.45, "oxygen_bond_angstrom": 2.236, "share_of_its_oxygens_on_Si": 0.56, "share_of_its_oxygens_on_Hf": 0.22}}, "Si_O_Si_bridges": 43, "oxygens_on_one_Si": 10, "O_O_bonds": 0}, "structure_from_the_learned_potentials": {"cell_angstrom": [10.5, 10.5, 29.0], "elements": "Si O Si Si Si O O O O Si O O Si O O O O O Si O O Si O O Si Si O Si O Si O O O O Si O O Si O Si O O O Si Si O Si Si Si O Si O O O Si O O O O O O O O Si O O O O O Si O O O Hf Hf Hf Hf Hf Hf O Hf O Hf O O O O O Hf Hf O O O O Hf O O O Hf O O O O O Hf O O O O Hf Hf Hf Hf O O O O O O O O Hf O Hf O O O Hf O O O O Hf O O O O Hf O Hf O O Hf O O Ge O O Th O O O O O O O O Ge Ge O Ge Th O O Ge Ge O O", "tags": "111101100011101111100011001001100010010001111001001111000110010000110111121221211111212122211222211112121211212212112211112112211122112222221222111111111111111111111111", "positions_angstrom": [[10.389, 6.851, 11.106], [6.994, 10.002, 11.36], [5.848, 9.068, 10.788], [2.264, 7.243, 9.409], [8.864, 7.868, 6.228], [0.444, 1.289, 10.493], [1.104, 6.316, 10.116], [5.533, 2.681, 6.565], [7.373, 4.471, 5.925], [2.384, 2.802, 8.781], [5.056, 8.378, 12.044], [9.271, 3.531, 10.025], [5.31, 5.31, 11.596], [10.433, 10.126, 8.456], [4.685, 9.95, 10.104], [8.521, 0.918, 9.68], [9.297, 7.699, 10.185], [3.076, 1.539, 9.541], [7.983, 7.353, 9.277], [9.747, 3.645, 5.277], [7.304, 3.575, 8.37], [9.928, 2.061, 5.657], [6.555, 6.118, 12.196], [2.89, 7.995, 13.505], [4.35, 5.27, 8.685], [6.373, 3.944, 7.076], [2.738, 8.15, 10.744], [0.784, 9.171, 7.444], [3.167, 4.187, 8.566], [10.066, 4.445, 13.084], [0.095, 3.194, 12.204], [6.188, 0.344, 5.547], [8.029, 0.079, 7.392], [1.421, 7.861, 8.13], [0.119, 2.84, 10.625], [2.064, 2.247, 7.318], [4.922, 0.519, 7.899], [5.73, 2.336, 11.672], [10.311, 8.581, 6.307], [8.949, 4.845, 6.058], [3.718, 6.763, 8.765], [9.777, 5.646, 12.01], [3.867, 1.217, 14.969], [8.555, 4.411, 8.913], [4.555, 0.891, 9.416], [1.906, 10.106, 6.761], [2.13, 1.106, 6.184], [8.065, 0.711, 11.253], [5.07, 1.144, 6.399], [5.334, 5.141, 7.417], [3.377, 1.504, 13.458], [2.36, 0.358, 13.033], [5.493, 2.018, 10.087], [7.905, 5.763, 9.483], [7.746, 10.481, 5.786], [3.649, 1.097, 5.601], [9.071, 6.394, 5.553], [5.253, 5.096, 10.0], [5.38, 3.814, 12.188], [9.815, 1.931, 7.286], [0.899, 1.515, 5.186], [4.677, 1.408, 12.482], [9.45, 4.824, 7.615], [9.256, 0.728, 8.225], [8.181, 7.773, 7.713], [7.981, 8.925, 5.347], [5.517, 7.191, 15.916], [7.306, 2.031, 11.829], [8.751, 1.072, 5.069], [3.592, 7.649, 12.092], [6.591, 8.02, 9.79], [1.245, 3.475, 9.679], [0.168, 6.875, 18.461], [7.09, 9.189, 23.502], [5.158, 8.831, 17.072], [8.84, 6.605, 22.403], [5.338, 1.353, 22.4], [3.809, 5.261, 19.765], [5.338, 6.602, 22.404], [10.259, 3.671, 18.847], [7.07, 5.488, 19.664], [5.774, 10.466, 16.272], [4.896, 5.298, 16.451], [7.779, 6.579, 18.086], [1.837, 10.484, 23.871], [7.088, 1.203, 18.313], [0.093, 5.196, 21.924], [4.8, 3.583, 20.269], [0.089, 9.191, 23.502], [1.838, 6.603, 22.407], [0.086, 10.445, 21.918], [0.019, 1.15, 18.171], [3.521, 6.316, 17.887], [3.587, 10.44, 21.916], [0.089, 3.939, 23.504], [7.09, 2.466, 22.112], [1.836, 2.79, 23.928], [5.4, 6.464, 20.327], [8.797, 2.383, 18.295], [3.881, 8.945, 18.654], [8.932, 6.11, 20.324], [8.84, 8.04, 23.93], [8.832, 1.102, 20.235], [5.338, 10.481, 23.873], [7.165, 10.291, 19.735], [0.09, 7.722, 22.112], [9.459, 8.814, 16.959], [2.135, 4.122, 19.29], [8.837, 10.482, 23.877], [3.383, 0.028, 19.742], [8.84, 1.354, 22.402], [3.589, 9.189, 23.501], [0.041, 10.42, 19.797], [1.839, 8.043, 23.931], [5.332, 0.804, 20.177], [6.484, 8.935, 18.55], [7.091, 10.439, 21.917], [3.588, 7.715, 22.115], [1.704, 1.188, 20.258], [3.386, 4.947, 15.284], [1.333, 7.193, 16.128], [5.531, 2.598, 18.781], [0.088, 2.473, 22.11], [1.627, 2.51, 18.253], [9.22, 6.708, 14.952], [7.09, 7.716, 22.113], [8.836, 5.231, 23.874], [2.13, 7.739, 17.933], [8.993, 9.015, 19.549], [8.558, 3.005, 16.452], [5.339, 2.789, 23.927], [3.585, 5.188, 21.921], [0.327, 5.34, 19.809], [6.6, 4.888, 15.333], [7.086, 5.19, 21.919], [3.588, 2.466, 22.113], [5.337, 5.231, 23.876], [3.588, 3.938, 23.504], [8.84, 2.79, 23.93], [1.836, 1.355, 22.399], [3.901, 6.058, 12.009], [5.339, 8.04, 23.927], [7.089, 3.937, 23.502], [1.839, 5.232, 23.883], [7.437, 3.546, 19.273], [5.42, 1.536, 15.652], [6.661, 2.124, 14.555], [0.532, 9.215, 14.565], [7.195, 6.917, 14.137], [3.494, 1.565, 18.433], [8.058, 8.926, 14.469], [0.401, 7.943, 12.131], [5.467, 4.818, 18.304], [1.674, 3.048, 16.374], [2.01, 6.464, 20.255], [0.687, 4.736, 14.218], [8.607, 4.155, 13.76], [2.069, 3.89, 14.876], [9.556, 8.413, 15.235], [9.224, 0.32, 12.272], [9.075, 7.713, 18.282], [0.713, 10.093, 11.874], [3.104, 8.917, 16.295], [1.551, 9.276, 19.245], [7.652, 3.481, 15.06], [2.036, 8.315, 14.998], [2.642, 2.949, 13.509], [5.222, 2.906, 16.752]]}, "structure_after_r2SCAN": {"cell_angstrom": [10.5, 10.5, 29.0], "elements": "Si O Si Si Si O O O O Si O O Si O O O O O Si O O Si O O Si Si O Si O Si O O O O Si O O Si O Si O O O Si Si O Si Si Si O Si O O O Si O O O O O O O O Si O O O O O Si O O O Hf Hf Hf Hf Hf Hf O Hf O Hf O O O O O Hf Hf O O O O Hf O O O Hf O O O O O Hf O O O O Hf Hf Hf Hf O O O O O O O O Hf O Hf O O O Hf O O O O Hf O O O O Hf O Hf O O Hf O O Ge O O Th O O O O O O O O Ge Ge O Ge Th O O Ge Ge O O", "tags": "111101100011101111100011001001100010010001111001001111000110010000110111121221211111212122211222211112121211212212112211112112211122112222221222111111111111111111111111", "positions_angstrom": [[10.439, 7.004, 11.075], [7.121, 10.006, 11.402], [5.938, 9.137, 10.793], [2.3, 7.288, 9.4], [8.864, 7.868, 6.228], [0.487, 1.372, 10.513], [1.156, 6.389, 10.153], [5.533, 2.681, 6.565], [7.373, 4.471, 5.925], [2.384, 2.802, 8.781], [5.142, 8.433, 12.026], [9.254, 3.588, 10.066], [5.378, 5.362, 11.572], [10.433, 10.126, 8.456], [4.779, 10.048, 10.153], [8.561, 0.941, 9.683], [9.3, 7.746, 10.155], [3.104, 1.57, 9.566], [7.988, 7.37, 9.266], [9.747, 3.645, 5.277], [7.304, 3.575, 8.37], [9.928, 2.061, 5.657], [6.627, 6.186, 12.134], [2.961, 8.114, 13.415], [4.35, 5.27, 8.685], [6.373, 3.944, 7.076], [2.819, 8.22, 10.702], [0.784, 9.171, 7.444], [3.167, 4.187, 8.566], [10.31, 4.627, 13.037], [0.283, 3.369, 12.146], [6.188, 0.344, 5.547], [8.029, 0.079, 7.392], [1.421, 7.861, 8.13], [0.14, 2.926, 10.598], [2.064, 2.247, 7.318], [4.922, 0.519, 7.899], [5.829, 2.404, 11.633], [10.311, 8.581, 6.307], [8.949, 4.845, 6.058], [3.718, 6.763, 8.765], [9.856, 5.83, 12.028], [4.116, 1.532, 15.014], [8.544, 4.431, 8.913], [4.6, 0.953, 9.411], [1.906, 10.106, 6.761], [2.13, 1.106, 6.184], [8.158, 0.745, 11.267], [5.07, 1.144, 6.399], [5.334, 5.141, 7.417], [3.578, 1.66, 13.499], [2.543, 0.492, 13.21], [5.533, 2.1, 10.053], [7.894, 5.784, 9.479], [7.746, 10.481, 5.786], [3.649, 1.097, 5.601], [9.071, 6.394, 5.553], [5.269, 5.112, 9.988], [5.478, 3.873, 12.179], [9.815, 1.931, 7.286], [0.899, 1.515, 5.186], [4.834, 1.456, 12.488], [9.45, 4.824, 7.615], [9.256, 0.728, 8.225], [8.181, 7.773, 7.713], [7.981, 8.925, 5.347], [5.892, 7.387, 15.778], [7.394, 2.081, 11.782], [8.751, 1.072, 5.069], [3.684, 7.712, 12.039], [6.619, 8.079, 9.772], [1.194, 3.522, 9.563], [0.531, 7.16, 18.4], [7.504, 9.468, 23.373], [5.542, 9.011, 16.971], [9.254, 6.884, 22.274], [5.751, 1.633, 22.272], [4.23, 5.514, 19.647], [5.752, 6.882, 22.276], [10.674, 3.932, 18.744], [7.457, 5.724, 19.564], [6.069, 10.685, 16.213], [5.222, 5.54, 16.342], [8.149, 6.817, 18.001], [2.25, 10.763, 23.743], [7.499, 1.454, 18.184], [0.507, 5.476, 21.795], [5.274, 3.863, 20.189], [0.503, 9.471, 23.374], [2.252, 6.883, 22.279], [0.499, 10.725, 21.79], [0.436, 1.415, 18.052], [3.944, 6.571, 17.772], [4.0, 10.72, 21.788], [0.503, 4.219, 23.376], [7.503, 2.746, 21.984], [2.25, 3.069, 23.8], [5.801, 6.741, 20.205], [9.215, 2.634, 18.198], [4.28, 9.194, 18.55], [9.329, 6.372, 20.211], [9.254, 8.32, 23.801], [9.243, 1.38, 20.111], [5.752, 10.761, 23.745], [7.565, 10.555, 19.602], [0.503, 8.001, 21.984], [9.748, 9.07, 16.89], [2.551, 4.394, 19.188], [9.25, 10.762, 23.749], [3.788, 0.304, 19.605], [9.254, 1.633, 22.274], [4.003, 9.469, 23.372], [0.446, 10.694, 19.674], [2.252, 8.323, 23.803], [5.738, 1.075, 20.057], [6.888, 9.19, 18.43], [7.504, 10.719, 21.788], [4.002, 7.995, 21.987], [2.107, 1.464, 20.141], [3.742, 5.174, 15.125], [1.684, 7.393, 16.13], [5.96, 2.862, 18.674], [0.502, 2.753, 21.981], [2.022, 2.79, 18.145], [9.547, 6.878, 14.948], [7.503, 7.996, 21.985], [9.249, 5.511, 23.746], [2.525, 7.978, 17.892], [9.385, 9.286, 19.473], [8.92, 3.236, 16.369], [5.752, 3.069, 23.798], [3.998, 5.468, 21.792], [0.729, 5.605, 19.691], [6.921, 5.074, 15.256], [7.5, 5.47, 21.79], [4.001, 2.746, 21.985], [5.75, 5.51, 23.748], [4.001, 4.217, 23.376], [9.254, 3.07, 23.802], [2.25, 1.635, 22.27], [3.968, 6.119, 11.983], [5.753, 8.32, 23.799], [7.502, 4.217, 23.374], [2.252, 5.512, 23.755], [7.857, 3.801, 19.153], [5.717, 1.751, 15.596], [6.975, 2.286, 14.499], [0.774, 9.392, 14.541], [7.559, 6.993, 13.98], [3.888, 1.834, 18.315], [8.304, 9.063, 14.392], [0.427, 8.147, 12.054], [5.858, 5.056, 18.195], [2.017, 3.376, 16.292], [2.424, 6.754, 20.102], [0.99, 4.971, 14.088], [8.878, 4.318, 13.729], [2.386, 4.152, 14.755], [9.791, 8.596, 15.192], [9.336, 0.411, 12.284], [9.428, 7.967, 18.218], [0.88, 10.282, 11.997], [3.451, 9.133, 16.196], [1.962, 9.57, 19.129], [7.937, 3.648, 15.021], [2.3, 8.53, 14.972], [2.862, 3.112, 13.428], [5.601, 3.149, 16.672]]}, "run_times": ["melt and quench of 2 cells with the learned potential PET-MAD, 64 runs (168 atoms): 2,076 to 5,942 s each on 4 vCPUs (AMD EPYC, Intel Xeon).", "r²SCAN relaxation, 127 runs (168 atoms): 163 to 1,431 s each on 16 vCPUs (AMD EPYC, Intel Xeon).", "HSE06 single point, 4 runs (168 atoms): 518 to 877 s each on 16 vCPUs (AMD EPYC, Intel Xeon)."]}